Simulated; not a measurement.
{"property": "adsorption energy", "adsorbate": "NH2", "adsorbate_name": "amino radical", "adsorbate_formula": "H2N", "surface": "bare W(110)", "series": ["Adsorption of NHx on bare W(110), changing the number of H", "Adsorption of the radicals CH3, NH2, OH and F on bare W(110), changing the element", "Adsorption of NH2 on the close-packed faces of bare metals, changing the metal", "Adsorption of NH2 on the metals, nitrides and oxides that meet in selective deposition, changing the surface"], "definition": "The energy of the slab with one adsorbate, less those of the relaxed clean slab and the free adsorbate, so that a negative one means binding. It has no zero-point, thermal or spin–orbit term.", "method": "Plane-wave PAW DFT, with a dipole correction and Gaussian smearing of 0.2 eV, extrapolated to none. r²SCAN+rVV10 relaxed the slabs at a cutoff of 570 eV with a Γ-centred 3×3 mesh. rev-vdW-DF2, vdW-DF2 and RPBE each relaxed the lowest structure and its references again, with no search of its own (so a looser form may be lower in it) and with the slab scaled to its own lattice, at 510 eV (570 for vdW-DF2). The free adsorbate is in a box, at Γ with 0.01 eV of smearing. The DFT code's cutoffs are the middle of a smooth edge, and its single points have its search for lower electronic states. The slab's runs have no spin, and that with the adsorbate was tested for a magnetic state.", "slab": "The slab was cut from the bulk crystal, with 4 atomic layers. The lowest 2 are held at the bulk's places. Its cell has 64 W, and one adsorbate on one side, which is 0.88 per nm².", "search": "The learned potential PET-MAD with D3 and another learned potential proposed poses from 208 starts and 24 further moves. DFT took a few steps in 10 trials, and went on to relax 4. The search was for the whole molecule, and didn't look for its reactions, whose products may lie much lower. Starts were put in contact, so a barrier may lie between the gas and a structure here.", "known_errors": "Against 21 measured energies of atoms, CH₃, CO and NO on late transition metals, most at a higher coverage than ours, r²SCAN+rVV10 failed our check. It missed them by 0.55 eV on average (23% of their mean), always binding too strongly, and changes between like cases by 0.14 eV (38%). The other methods' errors in the energies were 20% in rev-vdW-DF2, 8% in vdW-DF2 and 8% in RPBE. For CO and NO alone r²SCAN+rVV10's error was 51%, and it put CO on another site on 4 of 5 metals where it is measured on top. Against the RPA on its own structures, on Cu, Ru, Mo and TiN, r²SCAN+rVV10 bound molecules more strongly by 0.42 eV on average (44%, in 38 cases), and atoms and radicals by 0.45 eV (12%, in 17). rev-vdW-DF2 did so by 21% and 13%. In 70 random cases, two searches that were at least as thorough as this one differed by over 0.05 eV in five (by up to 1.2 eV, or about 50%), and in a sixth only one of them found a minimum with the molecule whole. So a lower structure is missed in a few per cent or more. In 25 cases, 1.3 to 2 times the area moved the energy by 0.02 eV on average (1%), and 0.19 at most. On ten metallic faces two more held layers moved CO's and O's energies by 0.06 eV on average (2%), and by 0.13 at most.", "adsorption_energy_eV": {"r²SCAN+rVV10": -3.91, "rev-vdW-DF2": -3.95, "vdW-DF2": -3.4, "RPBE": -3.35}, "agreement": "The 4 functionals agree on the sign. They span 0.60 eV, or 15% of r²SCAN+rVV10's value.", "lower_product_from_another_start": {"about": "So in r²SCAN+rVV10 the whole adsorbate is at best metastable. The barrier to this wasn't calculated and may be high, and other products may lie lower.", "binding": "It is split into NH (bonded to the surface's W) and H (bonded to the surface's W). Within the adsorbate 1 N–H bond opened.", "energy_from_the_same_zero_eV": {"r²SCAN+rVV10": -4.99, "rev-vdW-DF2": -4.88, "vdW-DF2": -4.11, "RPBE": -4.2}}, "in_r²SCAN+rVV10": {"geometry": {"about": "A bond here is a distance within 0.4 Å of the sum of two covalent radii, or 0.3 Å with H.", "binding": "Its N is bonded to 2 W of the surface.", "bonds_to_the_surface": {"adsorbate N (which had bonds to 2 H) to surface W": {"ang": [2.17, 2.17], "bond_index_ICOBI": [0.51, 0.51]}}, "height_of_its_lowest_N_over_the_outermost_W_ang": 1.76, "its_most_changed_bonds_free_and_adsorbed_ang": {"N–H": [[1.026, 1.015], [1.026, 1.015]]}, "angles_free_and_adsorbed_deg": {"at its bonded N": [[102.8], [107.9]]}, "largest_move_in_the_slab_but_for_H_ang": {"W": 0.09}, "shortest_distance_to_its_periodic_images_ang": 9.37}, "parts_of_the_energy_eV": {"straining_the_slab": 0.15, "straining_the_adsorbate": 0.03, "joining_the_two_in_those_shapes": -4.09}, "rVV10's_term_within_the_whole_eV": -0.17, "bader_charges_e": {"net_on_the_adsorbate's_atoms": -0.53, "at_its_closest_bonds_before_and_after": {"adsorbate N (which had bonds to 2 H)": [-0.67, -1.3], "surface W": [-0.06, 0.29]}}, "dipole_of_the_free_adsorbate_debye": 1.77, "work_function_clean_and_covered_eV": [4.99, 4.6], "d_band_centre_of_the_clean_site_from_the_fermi_level_eV": {"W": 0.0}, "moments_muB": {"free_adsorbate": 1.0, "clean_slab": 0.0, "slab_with_the_adsorbate": 0.0, "of_which_on_the_adsorbate_by_hirshfeld": 0.0}, "vibrations": {"about": "Harmonic and unscaled. The slab is fixed. Modes against the surface are rough, and those under 100 cm⁻¹ aren't listed.", "free_per_cm": [3455, 3361, 1531], "adsorbed_per_cm": [3515, 3432, 1554, 748, 703, 677, 505, 308, 164], "change_of_zero_point_energy_on_adsorption_eV": 0.2}, "structure": {"about": "In Å, from the slab's nearest atom, with z along the outward normal.", "cell_ang": [[10.951, 0.0, 0.0], [-3.65, 10.325, 0.0], [0.0, 0.0, 24.0]], "adsorbate": ["N -1.37 0.01 1.68", "H -1.29 -0.80 2.28", "H -1.44 0.83 2.28"], "nearest_atoms_of_the_slab": ["W 0.00 0.00 0.00", "W -2.74 0.03 0.00", "W -1.84 -2.62 -0.12", "W -0.90 2.65 -0.12", "W 0.89 -2.57 -0.09", "W -3.63 2.61 -0.09", "W -0.92 -1.27 -2.24", "W -1.82 1.30 -2.24", "W -4.57 -2.56 -0.09", "W 1.83 2.59 -0.09"]}}, "as_the_other_functionals_relaxed_it": {"rev-vdW-DF2": {"lattice_longer_by_percent": 0.3, "bond_from_its_N_to_W_ang": 2.17}, "vdW-DF2": {"lattice_longer_by_percent": 2.7, "bond_from_its_N_to_W_ang": 2.23}, "RPBE": {"lattice_longer_by_percent": 1.1, "bond_from_its_N_to_W_ang": 2.19}}, "orbital_levels_from_the_vacuum_eV": {"about": "An empty level within 1.2 eV of the vacuum is left out.", "r²SCAN+rVV10": {"free_adsorbate": {"highest_filled": -7.51, "lowest_empty": -3.56}}}, "runs_below": "They are those on the slab with its adsorbate, and any that ran out of memory. The references' had like inputs, and are left out with their warnings. The first steps were stopped after six on purpose, which the DFT code can call a failure.", "run_times": ["relaxations with a learned potential, and not DFT (67 atoms): 17 s on one shared H100.", "search for poses with the learned potential PET-MAD-S 1.6.0 and D3 (67 atoms): 254 s on 16 vCPUs (AMD EPYC).", "r²SCAN+rVV10 first steps from several poses in the DFT code, 3 runs (67 atoms): 653 to 1,680 s each on 8 vCPUs (AMD EPYC).", "r²SCAN+rVV10 relaxation, 3 runs (67 atoms): 321 to 543 s each on 8 vCPUs (AMD EPYC).", "r²SCAN+rVV10 forces at displaced structures, for vibrations, in the DFT code (67 atoms): 2,570 s on 8 vCPUs (AMD EPYC).", "r²SCAN+rVV10 single point (67 atoms): 1,394 s on 16 vCPUs (Intel Xeon).", "r²SCAN+rVV10 single point (67 atoms): 387 s on 8 vCPUs (AMD EPYC).", "rev-vdW-DF2 relaxation, 2 runs (67 atoms): 212 to 262 s each on 8 vCPUs (AMD EPYC).", "rev-vdW-DF2 single point, 2 runs (67 atoms): 77 to 121 s each on 8 vCPUs (AMD EPYC).", "vdW-DF2 relaxation, 2 runs (67 atoms): 306 to 326 s each on 8 vCPUs (AMD EPYC).", "vdW-DF2 single point, 2 runs (67 atoms): 117 to 143 s each on 8 vCPUs (AMD EPYC).", "RPBE relaxation, 2 runs (67 atoms): 202 to 227 s each on 8 vCPUs (AMD EPYC).", "RPBE single point, 2 runs (67 atoms): 117 to 121 s each on 8 vCPUs (AMD EPYC)."]}